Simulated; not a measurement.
{"formula": "Pb15TiO17", "space_group": "Pmm2", "property": "pair of antisites", "of": {"defect": "Pb and Ti on each other's sites", "charge": 0}, "method": {"name": "r²SCAN+rVV10 supercell, relaxed in a fixed cell", "program": "dft", "known_error": "It wasn't checked against measurement; in our tests larger cells changed it by up to 0.52 eV, and may change it by more where the two atoms aren't neighbours or leave their sites."}, "notes": ["Two nearby atoms of unlike elements, from among Pb and Ti, were exchanged in a supercell of 132 atoms that repeats every 9.1 Å, and all atoms were relaxed in the fixed cell.", "Only the neutral defect was calculated, though in a crystal with a gap a charged one may cost less.", "An element's sites are numbered in the order in which the structure lists them.", "The values leave out spin–orbit coupling.", "The remaining notes are on the crystal's structure and ground state.", "The gap in r²SCAN+rVV10 is typically 20 to 30% too narrow, by our tests."], "values": {"energy_to_exchange_two_nearby_atoms_eV": 2.43}, "structure": {"cell": {"a": 3.824, "b": 32.884, "c": 4.895}, "sites": [["Pb", "1a", 0, 0, 0], ["Pb", "2g", 0, 0.1264, 0], ["Pb", "2g", 0, 0.2527, 1], ["Pb", "2g", 0, 0.3792, 0.9961], ["Pb", "2h", 0.5, 0.0632, 0.5201], ["Pb", "2h", 0.5, 0.1896, 0.5202], ["Pb", "2h", 0.5, 0.3159, 0.52], ["Pb", "2h", 0.5, 0.4425, 0.4988], ["Ti", "1b", 0, 0.5, 0.9132], ["O", "1b", 0, 0.5, 0.2666], ["O", "1c", 0.5, 0, 0.7419], ["O", "1d", 0.5, 0.5, 0.7923], ["O", "2g", 0, 0.0632, 0.7782], ["O", "2g", 0, 0.1895, 0.7782], ["O", "2g", 0, 0.3159, 0.7779], ["O", "2g", 0, 0.444, 0.7815], ["O", "2h", 0.5, 0.1264, 0.742], ["O", "2h", 0.5, 0.2528, 0.742], ["O", "2h", 0.5, 0.379, 0.74]], "relaxed_in": "r²SCAN+rVV10", "starting_structure": "a calculated one from the Materials Project"}, "ground_state": {"method": "r²SCAN+rVV10", "program": "dft", "energy_above_hull_meV_per_atom": 5, "magnetic_order": "none"}, "notes_on_the_results": {"notes": ["The cheapest pair is Pb8–Ti (3.37 Å), whose exchange takes 2.43 eV.", "The mean distance to the atoms that were nearest to each site goes from 2.37 to 2.18 Å with Ti on Pb8's site (4 O, which end at 1.87 to 2.91 Å) and from 1.73 to 3.06 Å with Pb on Ti's site (1 O). Those atoms are each site's nearest before the swap, and needn't be so afterwards. The distances that shorten by 0.4 Å or more, to under 3.6 Å, are 1 O–Ti from 2.92 to 1.81 Å, 2 O–Ti from 2.39 to 1.88 Å, 1 O–Ti from 3.16 to 1.94 Å, 1 O–Ti from 2.92 to 2.13 Å, 2 O–Pb from 2.92 to 2.23 Å, 1 Ti–Ti from 3.82 to 3.40 Å and 25 more, which may include new bonds. In all, 5 O move by 0.9 to 1.9 Å.", "The crystal's gap in r²SCAN+rVV10 is 1.53 eV, and the swap leaves no level deep in it, and no free electrons or holes.", "A learned potential (PET-OMat) gave DFT its first guess, and found no other low minimum by pushing the atoms around this pair, leaving aside any in which it goes back. Further pairs were relaxed only with that potential, which puts Pb7–Ti (7.01 Å) and Pb7–Ti (6.63 Å) higher, though it can misrank them, but can't rule out Pb4–Ti (3.99 Å)."]}, "run_times": {"this_property": ["The learned potential PET-OMat, relaxations of a supercell with an antisite pair (132 atoms, 4 defect positions): 2.3 min on 16 vCPUs (Intel Xeon).", "r²SCAN+rVV10 relaxation in a fixed cell, 2 runs (132 atoms, 4 k-points): 2.8 min (7 steps) and 4.1 min (12 steps) on 16 vCPUs (Intel Xeon).", "r²SCAN+rVV10 single point, 4 runs: from 28 s (33 atoms, 36 k-points) to 4.2 min (132 atoms, 4 k-points, spin-polarised) on 16 vCPUs (Intel Xeon), summing to 9.5 min.", "r²SCAN+rVV10 single point (33 atoms, 16 k-points): 36 s on 4 vCPUs (Intel Xeon).", "Together these used 5.0 vCPU-hours.", "Its runs, timed or not, include those on the perfect crystal."]}}